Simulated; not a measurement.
{"defect": "F in place of O", "place": "2.1 Å from the electrode's outer plane at interface 2", "stack": "amorphous HfO₂ and amorphous SiO₂ between TiN(001) electrodes with 1.7 more O per nm²", "series": ["F in place of O, in a stack of amorphous HfO₂ and amorphous SiO₂ between TiN(001) electrodes with 1.7 more O per nm², by its depth", "Impurities in place of O at interface 2, in a stack of amorphous HfO₂ and amorphous SiO₂ between TiN(001) electrodes with 1.7 more O per nm², by the element"], "model": "The clean cell has 311 atoms and an area of 116 Å², with sides of 10.8 and 10.8 Å. It repeats the electrode and the oxide with no vacuum, so it's a shorted capacitor with two interfaces, whose outer planes of metal are 23.0 Å apart. The amorphous HfO₂ lies at interface 1 and reaches 12.2 Å from it, and the amorphous SiO₂ at interface 2. The electrode is 5 atomic planes of rock-salt TiN(001). It has r²SCAN's lattice. The oxide has 2 O atoms beyond its formula for each interface. So thin a glass lies partly in layers along the electrodes. The clean stack has fields of its own, which a charged defect feels: its bands fall towards the boundary between the oxides from both sides, by about 1.2 eV through the SiO₂. The learned potential PET-MAD melted the oxide and cooled it over 19 ps to its bulk's density, with springs that kept the electrode whole, the silica fully bonded and the layers from mixing. r²SCAN took the lowest of 3 such stacks, tried 56 local disturbances on it (none of the last round lowered it by over 0.06 eV), and relaxed its atoms and period. It is one model, and a real interface has many structures. A barrier comes from a straight line through the oxide's inner potentials, extended towards the metal, though in a glass they can bend. ", "method": "Plane-wave PAW DFT, with waves that fade out about a cutoff of 510 eV and end at 561, a shifted 2×2×1 k-mesh and 0.2 eV of Gaussian smearing, extrapolated to none. The meta-GGA r²SCAN relaxed all the atoms. The screened hybrid HSE06, the meta-GGA LAK and the GGA PBEsol are single points on its structures. Each functional's last run had a search for lower electronic states, and a free spin unless a note says otherwise. A hybrid gives the oxide the widest gap of these, and is the least suited to the metal. The learned potential PET-MAD relaxed 14 starts at this site. r²SCAN relaxed 1 of the resulting forms. Before r²SCAN's lowest form was chosen, another learned potential relaxed 64 distortions of the best so far, which gave no new form to try. The lattice is the clean stack's. Every formation energy includes r²SCAN's step to a 4×4×1 mesh, which is +0.02 eV. The oxide's band edges are its bulk's in the same functional, lined up by the potential at its inner atoms. A glass's lie in the tails of its bands. The cell is neutral, so any charge on the defect comes from the electrodes, whose Fermi level sets it. Every value is for this cell's 8.6 × 10¹³ defects per cm², with no correction to a lone defect. Inside the oxide that density favours smaller charges, lowers a positive defect's levels and raises a negative one's. No value has vibrations or temperature.", "known_errors": "Against 10 measured barriers for electrons, in stacks with stoichiometric interfaces, HSE06 was 1.34 eV off on average (42% of their size), mostly too low. That failed our check, as it did no better between like cases than predicting no change. Against 8 measured barriers for electrons, in stacks with oxidised interfaces, HSE06 was 0.80 eV off on average (25% of their size), mostly too low. That failed our check, as it did no better between like cases than predicting no change. A defect's shift of the barrier had the measured sign in 9 of 9 cases in HSE06, as a median over sites, though 7 of those medians were under 0.1 eV. No formation energy or size of a shift was checked. Where this model's barriers differ from a real gate's, a defect inside the oxide can take another charge there, and its energy differs by about its charge times that. In r²SCAN, doubling the cell's area (at one k-point) lowered the formation energies of charged defects inside the oxide by 0.07 to 0.21 eV in HfO₂ (four cases, averaging 3.5% of their mean size) and by 0.4 to 0.5 eV in SiO₂ (three, 23%). It moved two in amorphous Al₂O₃ by −0.1 and +0.7 eV, the second of which had rebuilt the small cell's glass, and two at an interface by up to 0.06 eV. A harder search, from other random starts, agreed within 0.02 eV in 22 of 23 sampled cases, and lowered one O vacancy in a glass by 1.4 eV (23%). Both used only PET-MAD. Further starts from another learned potential lowered 5 of 50 cases by over 0.1 eV, by a median of 0.4 eV (19%) and up to 4.8, and the method says whether this case had those. No search annealed, so a lower form can still be missed, above all in a glass.", "conventions": "A formation energy exchanges atoms with F₂ molecules and O₂ molecules. Edges and peaks count from the Fermi level, and the near atoms' places from the defect, with z rising through the oxide from interface 1 to 2. The barrier runs from the Fermi level to the oxide's conduction edge. The bands' shift fades towards a far electrode because the two are shorted. The barrier's shift follows that of the bands back to the nearer interface, and a positive one raises the electrode's effective work function. A peak is one in the density of Kohn–Sham states on the oxide's atoms near the defect, between −5 and +2.8 eV, and isn't a charge transition level. An orbital of both spins that lay wholly on those atoms would count as two states.", "the_site_in_the_clean_stack_in_r²SCAN": [{"atom": "O279", "bonds_angstrom": ["Si 1.61", "Ti 1.83"], "bader_charge": -1.44}], "formation_energy_eV": {"HSE06": -0.09, "LAK": -0.09, "r²SCAN": -0.16, "PBEsol": -0.23}, "electron_barrier_of_the_clean_interface_eV": {"HSE06": 3.0, "LAK": 2.54, "r²SCAN": 2.8, "PBEsol": 2.53}, "shift_of_that_barrier_eV": {"HSE06": -0.28, "LAK": -0.26, "r²SCAN": -0.25, "PBEsol": -0.21}, "agreement_of_the_functionals": {"formation_energy": "the same sign in all, with a spread of 0.14 eV", "shift_of_the_barrier": "the same sign in all, with a spread of 0.07 eV, or 28% of its mean size"}, "relaxed_structure": {"r²SCAN": {"bonds_angstrom": {"F312": {"Si283": 1.63, "Ti20": 2.22}}, "largest_move_of_a_host_atom_angstrom": {"within 5 Å": 0.31, "beyond": 0.06}, "near_atoms_angstrom": {"F312": [0.0, 0.0, 0.0], "Si283": [0.52, 0.35, -1.5], "Ti20": [0.07, -0.2, 2.21], "O255": [-0.23, -0.74, -2.41], "O306": [0.1, 1.88, -1.8], "O266": [2.1, 0.08, -1.55], "N9": [-0.33, 1.84, 2.22], "N17": [-2.0, -0.6, 2.17], "N8": [2.18, 0.23, 2.12], "O296": [1.69, 2.66, 0.05], "N16": [0.48, -2.29, 2.16], "O303": [-1.83, -2.65, 0.19], "O310": [2.59, -1.93, 0.11], "Si260": [0.44, 3.19, -0.84], "Si261": [2.83, -1.37, -1.35], "Ti13": [1.79, 2.31, 1.89], "Si289": [-0.94, -2.17, -2.72]}}}, "electrons": {"HSE06": {"oxide_edges_nearest_the_defect_in_the_clean_stack_eV": {"valence": -4.49, "conduction": 2.98}, "those_edges_as_the_layer_of_defects_shifts_them_eV": {"valence": -4.64, "conduction": 2.83}, "peaks_that_it_adds_in_that_gap": "none found", "bader_electrons_gained_by_the_electrode": 0.46, "bader_charges": {"F312": -0.89, "Si283": 3.34, "Ti20": 1.99}, "their_changes_from_the_clean_stack": {"Si283": 0.01, "Ti20": -0.15}, "spin_on_the_near_atoms_muB": 0.0, "shift_of_the_oxide's_bands_eV_by_distance_from_that_interface": {"5 Å": -0.15, "9 Å": -0.12, "12 Å": -0.07, "15 Å": -0.04, "18 Å": -0.02}}, "LAK": {"oxide_edges_nearest_the_defect_in_the_clean_stack_eV": {"valence": -3.69, "conduction": 2.53}, "those_edges_as_the_layer_of_defects_shifts_them_eV": {"valence": -3.83, "conduction": 2.39}, "peaks_that_it_adds_in_that_gap": "none found", "bader_electrons_gained_by_the_electrode": 0.47, "bader_charges": {"F312": -0.9, "Si283": 3.39, "Ti20": 2.0}, "their_changes_from_the_clean_stack": {"Si283": 0.01, "Ti20": -0.14}, "spin_on_the_near_atoms_muB": 0.0, "shift_of_the_oxide's_bands_eV_by_distance_from_that_interface": {"5 Å": -0.14, "9 Å": -0.12, "12 Å": -0.06, "15 Å": -0.04, "18 Å": -0.02}}, "r²SCAN": {"oxide_edges_nearest_the_defect_in_the_clean_stack_eV": {"valence": -3.58, "conduction": 2.79}, "those_edges_as_the_layer_of_defects_shifts_them_eV": {"valence": -3.71, "conduction": 2.65}, "peaks_that_it_adds_in_that_gap": "none found", "bader_electrons_gained_by_the_electrode": 0.45, "bader_charges": {"F312": -0.89, "Si283": 3.36, "Ti20": 1.94}, "their_changes_from_the_clean_stack": {"Si283": 0.01, "Ti20": -0.14}, "spin_on_the_near_atoms_muB": 0.0, "shift_of_the_oxide's_bands_eV_by_distance_from_that_interface": {"5 Å": -0.13, "9 Å": -0.11, "12 Å": -0.06, "15 Å": -0.04, "18 Å": -0.02}}, "PBEsol": {"oxide_edges_nearest_the_defect_in_the_clean_stack_eV": {"valence": -3.12, "conduction": 2.51}, "those_edges_as_the_layer_of_defects_shifts_them_eV": {"valence": -3.23, "conduction": 2.4}, "peaks_that_it_adds_in_that_gap": "none found", "bader_electrons_gained_by_the_electrode": 0.41, "bader_charges": {"F312": -0.87, "Si283": 3.27, "Ti20": 1.83}, "their_changes_from_the_clean_stack": {"Si283": 0.02, "Ti20": -0.14}, "spin_on_the_near_atoms_muB": 0.0, "shift_of_the_oxide's_bands_eV_by_distance_from_that_interface": {"5 Å": -0.11, "9 Å": -0.09, "12 Å": -0.05, "15 Å": -0.03, "18 Å": -0.02}}}, "run_times": ["search of the defect's forms with the learned potential PET-MAD (311 atoms): 340 s on 16 vCPUs (AMD EPYC).", "relaxation with r²SCAN, 2 runs (311 atoms): 142 to 359 s each on 16 vCPUs (AMD EPYC).", "single point with r²SCAN, 4 runs (311 atoms): 345 to 1,025 s each on 32 vCPUs (AMD EPYC).", "relaxations with a learned potential, and not DFT (311 atoms): 15 s on one shared H100.", "single point with HSE06 (311 atoms): 339 s on one H100.", "single point with HSE06 (311 atoms): 316 s on one H200.", "single point with LAK, 2 runs (311 atoms): 738 to 1,175 s each on 32 vCPUs (AMD EPYC).", "single point with PBEsol, 2 runs (311 atoms): 500 to 1,526 s each on 32 vCPUs (AMD EPYC, Intel Xeon)."]}